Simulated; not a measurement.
{"material": "amorphous SiO₂/largely crystalline HfO₂ with an oxide layer of 50% Ca and 50% Y", "family": "dipole layers between amorphous silica and largely crystalline hafnia", "design": {"dopant": "Ca", "codopant": "Y", "share": 50}, "added_cations_1e14_per_cm2": {"Ca": 3.63, "Y": 3.63}, "method": "Learned potentials made this structure. NEP89 quenched the two films, and PET-MAD relaxed them, and then, with every mass set to 25 u, melted the middle of the stack at 5000 K, held it at 3200 K for 4.5 ps, cooled it to 1400 K in 9 ps and then to 100 K, and relaxed it. r²SCAN at 500 eV (PAW, Γ point, dipole correction) then relaxed it for up to 12 steps, towards 0.12 eV/Å. Atoms tagged 0 stayed where the potentials put them, and those tagged 2 moved as one body. The undoped stacks' and crystalline oxides' values were calculated beforehand in the DFT code, with the same PAW files. A threshold shift is the vacuum step of a blank, which is the same stack with a layer of HfO₂, less this stack's.", "check_against_measurements": "This method missed its check: for six elements, differences between mean shifts were 0.32 V off, where 0.25 was allowed and predicting no change gives 0.44. That supports a large change's direction, and not its size. The other quantities are unchecked. No measured shift was compared for Ca. Measured with Y alone, in other stacks: −0.14 V for 0.1 nm of its oxide, and −0.22 V for 0.7 nm (Zheng et al., IEEE Transactions on Electron Devices, 2022).", "limits": "There is no silicon channel, gate metal or fixed charge, and the layer was put at the interface by hand. The potentials have no explicit long-range electrostatics. PET-MAD's energies favour large dipoles more than r²SCAN's do, so it probably exaggerates differences between layers. The slab's free faces can set its gap. The melt's height is fixed by an assumed volume for each oxide, which the added thickness mostly repeats.", "note": "This is one small glass. Its step scatters from glass to glass by 0.6 to 1.2 V, depending on the layer, so only the mean of many is a prediction. A state's shares are as the DFT code divides it among the atoms, and another division would give other shares.", "zero_of_the_shifts": "The blank only adds HfO₂ to HfO₂, which should shift nothing, yet its vacuum step lies 0.26 ± 0.05 V from that of the stack with no layer, for an unknown cause. So the zero of these shifts is unsure by about that much, and those from the blank were mostly more negative than the measured ones.", "threshold_shift_of_all_cells_V": {"mean": -0.735, "standard_error": 0.08, "cells": 128, "mean_from_the_stack_with_no_layer": -0.47}, "r2SCAN": {"vacuum_step_hafnia_less_silica_eV": -0.863, "slab_gap_eV": 4.433, "highest_filled_state_shares": {"O": 0.93, "Si": 0.0, "Hf": 0.03, "Ca": 0.01, "Y": 0.02}, "lowest_empty_state_shares": {"O": 0.39, "Si": 0.0, "Hf": 0.6, "Ca": 0.0, "Y": 0.0}, "threshold_shift_V": -0.239, "largest_force_left_eV_per_angstrom": 0.329, "dopants": {"Ca": {"effective_coordination_number": 4.86, "oxygen_bond_angstrom": 2.364, "share_of_its_oxygens_on_Si": 0.47, "share_of_its_oxygens_on_Hf": 0.53}, "Y": {"effective_coordination_number": 4.78, "oxygen_bond_angstrom": 2.241, "share_of_its_oxygens_on_Si": 0.83, "share_of_its_oxygens_on_Hf": 0.22}}, "Si_O_Si_bridges": 40, "oxygens_on_one_Si": 16, "O_O_bonds": 0}, "structure_from_the_learned_potentials": {"cell_angstrom": [10.5, 10.5, 29.0], "elements": "O Si O Si O O Si Si O Si O Si O O O O Si O O O O Si Si O O O Si O O O O O Si O O O O Si O O O O Si O O Si Si Si O O O Si O O Si O O O O O O Si Si O O O O O Si Si Si Si O O O O O Hf O Hf O Hf O O O O Hf O O O Hf O O O Hf Hf O O O O O Hf O O O Hf O O O O O Hf Hf Hf Hf Hf Hf O O Hf O O O O Hf Hf O Hf O O Hf O Hf O O O O Hf Hf Hf O O O O Ca O O O O O Ca O Y O Y O O Y Ca Y Ca O", "tags": "110001111000001110101000011001101010100010010100000011001001111111111100121211121111221212211211111221221222122112122122212212122222111122121211111111111111111111", "positions_angstrom": [[3.269, 1.652, 15.346], [6.962, 2.213, 12.721], [5.775, 4.204, 5.622], [0.482, 7.724, 6.266], [7.397, 4.171, 7.632], [2.799, 3.714, 10.067], [5.599, 0.048, 10.912], [3.437, 0.29, 16.128], [0.278, 9.276, 14.177], [7.151, 4.893, 6.186], [1.87, 5.605, 8.501], [2.647, 4.184, 8.512], [4.549, 8.046, 6.524], [10.038, 4.964, 7.497], [7.178, 2.729, 9.698], [6.879, 5.402, 10.784], [6.232, 6.636, 9.957], [0.224, 9.252, 5.721], [7.481, 7.694, 9.843], [6.677, 8.81, 7.636], [5.891, 1.334, 11.824], [1.114, 0.074, 6.174], [10.056, 5.0, 5.866], [2.691, 8.866, 8.427], [0.391, 0.531, 7.542], [1.531, 4.788, 12.254], [2.257, 3.497, 11.608], [0.072, 7.45, 7.841], [1.223, 1.496, 5.393], [10.14, 5.616, 9.941], [0.944, 2.421, 11.416], [8.544, 4.627, 5.362], [2.866, 9.618, 9.876], [0.797, 4.043, 5.386], [3.215, 2.935, 12.748], [3.434, 2.932, 5.677], [6.844, 10.199, 9.935], [5.918, 7.465, 7.155], [4.088, 4.281, 7.776], [10.306, 6.548, 5.384], [4.147, 7.558, 13.418], [8.363, 1.619, 7.727], [0.286, 5.98, 8.522], [8.799, 4.927, 12.348], [2.669, 10.062, 6.227], [7.194, 5.228, 12.421], [9.507, 0.617, 8.35], [7.537, 9.067, 8.982], [5.611, 6.534, 8.447], [2.092, 7.518, 6.214], [8.942, 9.605, 8.454], [4.738, 3.371, 6.58], [8.453, 2.224, 12.206], [9.87, 1.334, 9.783], [7.131, 2.637, 8.117], [1.788, 3.089, 7.639], [9.424, 10.016, 16.226], [5.706, 2.26, 7.35], [6.842, 6.506, 6.218], [6.407, 3.818, 12.792], [1.62, 0.091, 10.18], [0.479, 0.929, 10.952], [4.221, 8.03, 11.908], [4.97, 7.051, 10.868], [6.886, 6.4, 13.472], [4.239, 0.007, 9.996], [8.987, 0.108, 19.915], [2.887, 8.531, 11.111], [9.624, 9.408, 12.998], [0.351, 10.278, 15.453], [1.808, 2.898, 6.002], [3.081, 8.616, 6.862], [2.037, 8.077, 19.867], [2.03, 9.022, 23.634], [8.94, 2.684, 19.829], [5.53, 9.02, 23.63], [9.038, 7.936, 19.768], [0.266, 6.803, 19.501], [7.686, 7.744, 17.656], [3.781, 2.623, 23.196], [0.282, 0.164, 18.19], [3.969, 1.478, 19.498], [3.5, 0.472, 17.78], [2.012, 5.5, 19.877], [3.783, 4.092, 21.806], [7.282, 4.091, 21.815], [5.254, 4.314, 18.172], [2.039, 6.579, 23.579], [7.258, 5.065, 18.109], [0.28, 4.095, 21.818], [7.279, 2.618, 23.201], [4.774, 9.914, 15.786], [5.493, 0.243, 19.99], [9.029, 6.578, 23.586], [3.774, 6.971, 19.514], [0.091, 1.529, 19.573], [0.56, 2.982, 18.272], [9.742, 8.118, 12.073], [0.37, 8.185, 17.945], [2.034, 3.771, 23.626], [7.284, 1.366, 21.615], [5.745, 8.787, 17.488], [3.788, 6.62, 21.62], [0.272, 1.369, 21.62], [0.136, 5.494, 17.936], [5.533, 5.209, 22.103], [0.278, 9.341, 21.821], [7.283, 6.619, 21.624], [9.072, 5.405, 19.952], [3.779, 9.34, 21.814], [9.028, 3.77, 23.634], [9.103, 3.991, 18.17], [1.93, 4.481, 17.883], [3.781, 7.871, 23.207], [1.946, 9.451, 18.38], [0.28, 7.874, 23.214], [9.03, 5.21, 22.11], [2.095, 0.456, 19.953], [5.531, 1.326, 23.566], [7.28, 7.871, 23.21], [3.779, 1.365, 21.615], [7.14, 10.23, 17.966], [7.282, 9.338, 21.816], [5.532, 6.576, 23.58], [9.068, 9.295, 18.172], [0.278, 2.622, 23.204], [3.41, 3.212, 18.581], [5.531, 10.454, 22.097], [0.282, 6.621, 21.629], [9.028, 9.022, 23.638], [2.029, 10.458, 22.103], [5.528, 3.768, 23.627], [7.4, 6.679, 19.451], [1.908, 9.963, 16.109], [5.737, 2.606, 19.146], [5.667, 7.867, 19.33], [2.028, 1.33, 23.571], [9.028, 10.458, 22.104], [7.305, 1.316, 19.369], [2.033, 5.211, 22.104], [8.944, 3.953, 16.096], [9.026, 1.327, 23.577], [0.206, 1.347, 15.058], [5.435, 5.44, 19.942], [4.791, 3.0, 14.469], [6.778, 1.803, 14.282], [5.834, 7.513, 15.918], [3.731, 5.735, 17.908], [8.126, 9.579, 13.587], [5.302, 9.331, 12.015], [1.585, 3.01, 14.508], [8.044, 2.158, 17.66], [10.48, 6.224, 11.962], [5.392, 4.466, 16.147], [8.953, 3.449, 10.559], [3.675, 8.356, 17.878], [2.265, 4.591, 15.946], [6.217, 8.583, 14.06], [3.861, 6.296, 15.649], [8.564, 1.81, 15.634], [7.362, 5.676, 15.854], [10.238, 0.156, 12.109]]}, "structure_after_r2SCAN": {"cell_angstrom": [10.5, 10.5, 29.0], "elements": "O Si O Si O O Si Si O Si O Si O O O O Si O O O O Si Si O O O Si O O O O O Si O O O O Si O O O O Si O O Si Si Si O O O Si O O Si O O O O O O Si Si O O O O O Si Si Si Si O O O O O Hf O Hf O Hf O O O O Hf O O O Hf O O O Hf Hf O O O O O Hf O O O Hf O O O O O Hf Hf Hf Hf Hf Hf O O Hf O O O O Hf Hf O Hf O O Hf O Hf O O O O Hf Hf Hf O O O O Ca O O O O O Ca O Y O Y O O Y Ca Y Ca O", "tags": "110001111000001110101000011001101010100010010100000011001001111111111100121211121111221212211211111221221222122112122122212212122222111122121211111111111111111111", "positions_angstrom": [[3.286, 0.989, 14.929], [6.922, 2.208, 12.613], [5.775, 4.204, 5.622], [0.482, 7.724, 6.266], [7.397, 4.171, 7.632], [2.832, 3.696, 10.043], [5.605, 0.064, 10.842], [3.548, -0.327, 15.756], [0.412, 8.693, 13.609], [7.151, 4.893, 6.186], [1.87, 5.605, 8.501], [2.647, 4.184, 8.512], [4.549, 8.046, 6.524], [10.038, 4.964, 7.497], [7.247, 2.748, 9.695], [6.849, 5.365, 10.697], [6.211, 6.64, 9.941], [0.224, 9.252, 5.721], [7.436, 7.706, 9.845], [6.677, 8.81, 7.636], [5.829, 1.421, 11.658], [1.114, 0.074, 6.174], [10.056, 5.0, 5.866], [2.691, 8.866, 8.427], [0.391, 0.531, 7.542], [1.555, 5.038, 12.008], [2.172, 3.632, 11.546], [0.072, 7.45, 7.841], [1.223, 1.496, 5.393], [10.129, 5.657, 9.944], [0.83, 2.583, 11.289], [8.544, 4.627, 5.362], [2.887, 9.661, 9.841], [0.797, 4.043, 5.386], [2.99, 2.924, 12.703], [3.434, 2.932, 5.677], [6.878, 10.231, 9.911], [5.918, 7.465, 7.155], [4.088, 4.281, 7.776], [10.306, 6.548, 5.384], [4.198, 7.542, 13.356], [8.363, 1.619, 7.727], [0.286, 5.98, 8.522], [8.845, 4.961, 12.257], [2.669, 10.062, 6.227], [7.228, 5.197, 12.295], [9.507, 0.617, 8.35], [7.537, 9.067, 8.982], [5.611, 6.534, 8.447], [2.092, 7.518, 6.214], [8.942, 9.605, 8.454], [4.738, 3.371, 6.58], [8.46, 2.215, 12.213], [9.861, 1.304, 9.783], [7.131, 2.637, 8.117], [1.788, 3.089, 7.639], [9.762, 8.745, 15.846], [5.706, 2.26, 7.35], [6.842, 6.506, 6.218], [6.437, 3.82, 12.743], [1.71, 0.228, 10.122], [0.544, 1.021, 10.887], [4.227, 8.068, 11.866], [4.943, 7.063, 10.832], [6.984, 6.416, 13.285], [4.284, -0.006, 9.892], [9.222, -0.58, 19.533], [2.888, 8.608, 11.1], [9.698, 9.384, 12.669], [0.519, 9.436, 15.106], [1.808, 2.898, 6.002], [3.081, 8.616, 6.862], [2.276, 7.415, 19.555], [2.259, 8.331, 23.251], [9.17, 1.99, 19.393], [5.759, 8.329, 23.247], [9.27, 7.223, 19.411], [0.5, 6.085, 19.152], [7.849, 7.033, 17.344], [4.01, 1.931, 22.814], [0.47, -0.536, 17.75], [4.194, 0.803, 19.113], [3.554, -0.118, 17.4], [2.231, 4.806, 19.532], [4.012, 3.401, 21.423], [7.511, 3.4, 21.432], [5.477, 3.682, 17.822], [2.268, 5.888, 23.196], [7.516, 4.362, 17.733], [0.509, 3.404, 21.435], [7.508, 1.927, 22.818], [5.004, 9.469, 15.538], [5.713, -0.457, 19.542], [9.258, 5.887, 23.203], [3.991, 6.334, 19.188], [0.318, 0.817, 19.166], [0.824, 2.281, 17.884], [9.571, 8.336, 11.469], [0.654, 7.451, 17.648], [2.263, 3.08, 23.243], [7.513, 0.674, 21.232], [5.966, 8.207, 17.289], [4.017, 5.929, 21.237], [0.501, 0.678, 21.237], [0.385, 4.8, 17.553], [5.762, 4.518, 21.72], [0.507, 8.649, 21.438], [7.512, 5.927, 21.241], [9.312, 4.698, 19.571], [4.008, 8.649, 21.431], [9.257, 3.078, 23.251], [9.356, 3.296, 17.731], [2.181, 3.802, 17.564], [4.01, 7.18, 22.824], [2.151, 8.766, 18.044], [0.509, 7.182, 22.831], [9.259, 4.519, 21.727], [2.293, -0.228, 19.583], [5.76, 0.635, 23.183], [7.509, 7.179, 22.828], [4.008, 0.674, 21.232], [7.446, 9.578, 17.55], [7.511, 8.646, 21.433], [5.76, 5.885, 23.197], [9.313, 8.542, 17.812], [0.507, 1.931, 22.821], [3.665, 2.573, 18.277], [5.76, 9.763, 21.714], [0.511, 5.93, 21.246], [9.257, 8.33, 23.255], [2.258, 9.766, 21.72], [5.756, 3.077, 23.244], [7.635, 5.956, 19.104], [2.12, 9.184, 15.685], [5.969, 1.89, 18.652], [5.889, 7.193, 19.046], [2.257, 0.639, 23.188], [9.257, 9.767, 21.721], [7.563, 0.657, 18.933], [2.262, 4.52, 21.721], [9.273, 3.325, 15.649], [9.255, 0.636, 23.194], [0.232, 0.52, 14.916], [5.69, 4.754, 19.568], [4.59, 2.708, 14.329], [6.655, 1.636, 14.101], [5.985, 7.07, 15.653], [3.918, 5.111, 17.601], [8.335, 9.675, 13.506], [5.333, 9.354, 11.958], [1.471, 2.343, 14.42], [8.302, 1.49, 17.195], [10.444, 6.453, 11.96], [5.579, 4.069, 15.853], [9.054, 3.473, 10.539], [3.895, 7.738, 17.544], [2.583, 3.871, 15.638], [6.308, 8.447, 13.953], [4.013, 5.924, 15.443], [8.609, 1.292, 15.096], [7.527, 5.26, 15.578], [10.451, 0.256, 12.136]]}, "run_times": ["melt and quench of 2 cells with the learned potential PET-MAD, 64 runs (162 atoms): 2,284 to 5,014 s each on 4 vCPUs (AMD EPYC, Intel Xeon).", "r²SCAN relaxation, 128 runs (162 atoms): 101 to 951 s each on 16 vCPUs (AMD EPYC, Intel Xeon).", "HSE06 single point, 4 runs (162 atoms): 421 to 576 s each on 16 vCPUs (AMD EPYC)."]}